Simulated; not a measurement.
{"formula": "SrNiRu2O8", "space_group": "C2/m", "property": "Bader charges", "method": {"name": "r²SCAN+U (U = 2.4 eV on Ni), with Bader's analysis of the density", "program": "our DFT code", "known_error": "In our tests on over 100 crystals, our DFT code's and VASP's mean charges of an element differed by 0.01 e in the median, and by about 0.3 e at most, in perchlorates, where our DFT code's match a calculation with all the electrons."}, "notes": ["Sites are numbered by element in the order of the structure's list, and are given only where an element's atoms differ by 0.05 e or more.", "A Bader charge is not an oxidation state: in a salt it's usually smaller, and in an alloy it also counts how the atoms share the space.", "Our own script averages the atoms' charges, and gives any maximum of the density on a bond between two like atoms of a non-metal or metalloid to those atoms.", "The remaining notes are on the crystal's structure and ground state.", "r²SCAN+U can choose the wrong magnetic order, or give one to a crystal that really has none."], "caution": "The crystal's structure or ground state is in some doubt; see the notes after the results.", "values": {"mean_charges_e": {"Sr": 1.71, "Ni": 1.42, "Ru": 2.12, "O": -0.92}, "charges_of_unlike_sites_e": {"O1": -0.83, "O2": -0.91, "O3": -0.97}, "mean_basin_volumes_Å3": {"Sr": 17.8, "Ni": 8.5, "Ru": 12.5, "O": 15.4}}, "structure": {"cell": {"a": 8.348, "b": 5.755, "c": 7.321, "beta": 94.07}, "sites": [["Sr", "2a", 0, 0, 0], ["Ni", "2c", 0, 0, 0.5], ["Ru", "4i", 0.3792, 0, 0.7126], ["O", "4i", 0.2374, 0, 0.5249], ["O", "4i", 0.2962, 0, 0.9275], ["O", "8j", 0.0051, 0.2391, 0.2926]], "relaxed_in": "r²SCAN+U (U = 2.4 eV on Ni)", "starting_structure": "a calculated one from the Alexandria database"}, "ground_state": {"method": "r²SCAN+U", "program": "our DFT code", "energy_above_hull_meV_per_atom": 102, "magnetic_order": "antiferromagnetic"}, "notes_on_the_results": {"notes": ["The remaining notes are on the crystal's structure and ground state.", "The crystal has moments on Ru, which has no U, and in our tests on such compounds the gap in r²SCAN+U was typically a third of HSE06's.", "The ground state leaves out spin–orbit coupling, which is strong on Ru, and can change or remove the moments, and with them the order and any gap."]}, "run_times": {"this_property": ["Our DFT code, r²SCAN+U single point with Bader charges (24 atoms, 120 k-points, spin-polarised): 63 s on 16 vCPUs (AMD EPYC)."]}}